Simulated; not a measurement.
{"formula": "C14H16N2O8Zn", "space_group": "P-1", "property": "spin–orbit splittings at the band edges", "method": {"name": "r²SCAN with spin–orbit coupling", "program": "dft", "known_error": "In our tests on 11 semiconductors with no atom heavier than tellurium, r²SCAN's split-off energies were typically 5% under the measured ones (in Carrier and Wei, arXiv:cond-mat/0403409), while its gaps are usually too narrow, and its spin splittings have had only one test against measurement (Sakano et al., arXiv:1205.3005)."}, "notes": ["The bands, and so the gap, were made self-consistent with spin–orbit coupling, with no atom moved.", "The crystal has an inversion, which with time reversal keeps every level twofold, so no band's spins are split.", "Coordinates of k are in the reciprocal axes of the conventional cell.", "The remaining notes are on the crystal's structure and ground state.", "The gap in r²SCAN+rVV10 is typically 20 to 30% too narrow, by our tests."], "values": {"r²SCAN_gap_without_the_coupling_eV": 2.06, "r²SCAN_gap_with_the_coupling_eV": 2.05, "valence_top_at": "zone-boundary point k = (0.5, 0, 0)", "conduction_bottom_at": "zone-boundary point k = (0.5, 0, 0.5)", "valence_spin_splitting_meV": 0, "valence_spin_splitting_coefficient_α_eV_Å": 0, "conduction_spin_splitting_meV": 0, "conduction_spin_splitting_coefficient_α_eV_Å": 0}, "structure": {"cell": {"a": 5.315, "b": 7.014, "c": 9.787, "alpha": 88.05, "beta": 84.94, "gamma": 74.6}, "sites": [["N", "2i", 0.1411, 0.3222, 0.8315], ["H", "2i", 0.18, 0.8236, 0.4227], ["H", "2i", 0.2539, 0.0479, 0.4398], ["H", "2i", 0.2321, 0.5271, 0.098], ["H", "2i", 0.3473, 0.3842, 0.327], ["H", "2i", 0.3564, 0.794, 0.8485], ["H", "2i", 0.4363, 0.3058, 0.5163], ["H", "2i", 0.5134, 0.7945, 0.9825], ["H", "2i", 0.5146, 0.1797, 0.7547], ["Zn", "1a", 0, 0, 0], ["C", "2i", 0.0322, 0.4687, 0.57], ["C", "2i", 0.0403, 0.944, 0.6955], ["C", "2i", 0.09, 0.9816, 0.4351], ["C", "2i", 0.0959, 0.5539, 0.1883], ["C", "2i", 0.1528, 0.4797, 0.3169], ["C", "2i", 0.2803, 0.3504, 0.5972], ["C", "2i", 0.331, 0.2786, 0.7273], ["O", "2i", 0.1042, 1.0025, 0.1943], ["O", "2i", 0.1836, 0.2372, 0.9523], ["O", "2i", 0.2728, 0.8404, 0.6887], ["O", "2i", 0.3487, 0.782, 0.9503]], "relaxed_in": "r²SCAN+rVV10", "starting_structure": "a measured one from the Crystallography Open Database"}, "ground_state": {"method": "r²SCAN+rVV10", "program": "dft", "energy_above_hull_meV_per_atom": 235, "magnetic_order": "none"}, "notes_on_the_results": {"notes": ["Without the coupling, neither edge is a threefold level that lies clear of the other bands, so no split-off energy is given.", "The remaining notes are on the crystal's structure and ground state.", "Its volume ends 6% smaller than in the measured structure from which it began. The calculation leaves out thermal and zero-point expansion."]}, "run_times": {"this_property": ["r²SCAN single point, 2 runs (41 atoms): 5 s (30 k-points) and 13 s (126 k-points) on 16 vCPUs (AMD EPYC).", "r²SCAN single point with band energies, 3 runs (41 atoms, 30 k-points): from 9 s (bands at 15 k-points) to 12 s (bands at 115 k-points) on 16 vCPUs (AMD EPYC), summing to 31 s.", "r²SCAN+SOC single point with band energies (41 atoms, 30 k-points, with a search for the band edges over many further k-points): 20 s on 16 vCPUs (AMD EPYC).", "Together these used 18 vCPU-minutes."]}}